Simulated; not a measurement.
{"formula": "Ca4MgSi2N6", "space_group": "Fddd", "property": "point defect", "of": {"defect": "Si on Mg's site"}, "method": {"name": "r²SCAN supercell at one k-point, searched from several starting structures in PBEsol, corrected for its size, and set against HSE06's band edges", "program": "VASP 6.6.1, with our DFT code for the band edges and the permittivity, and pydefect 0.10.1 for the correction"}, "notes": ["Charges from +2 to −2 were calculated, in a supercell of 78 atoms whose images lie 9.6 Å apart. There, at one mean-value k-point, away from Γ, VASP relaxed 16 defect structures with PBEsol, and then, with r²SCAN, the best at each charge that the defect held. A relaxation stops, often at its first step in the second functional, once it is predicted to gain under 4 meV more in the first or 8 meV in the second, and that gain is counted. One that runs out of steps may have up to 50 meV left. The size correction (after Kumagai and Oba) uses a static permittivity of 13 to 35 by axis.", "The remaining notes are on the crystal's structure and ground state.", "The gap in r²SCAN is typically 20 to 30% too narrow, by our tests."], "caution": "Some of these results are doubtful; see the notes after them.", "values": {"host_band_gap_eV": 3.65, "stable_charges": [2, 0, -1, -2], "further_charges_may_be_stable": true, "transition_levels": [{"charges": "+2/0", "above_valence_band_eV": 2.39, "below_conduction_band_eV": 1.26}, {"charges": "0/-1", "above_valence_band_eV": 2.95, "below_conduction_band_eV": 0.69}, {"charges": "-1/-2", "above_valence_band_eV": 3.31, "below_conduction_band_eV": 0.33}], "formation_energy_with_fermi_level_at_valence_band_top_eV": {"+2": -1.21, "+1": 1.23, "0": 3.56, "-1": 6.51, "-2": 9.82}, "formation_energy_with_fermi_level_in_mid_gap_eV": 2.43, "growth_for_these_energies": {"favours_the_defect": "most", "chemical_potentials_from_elements_at_0_K_eV": {"Si": -0.8, "Mg": -0.24}, "in_equilibrium_with": ["solid CaSiN₂ from our own calculations", "solid Ca₅Si₂N₆ from the Materials Project", "solid CaMgSi from the Materials Project"]}, "opposite_growth": {"chemical_potentials_from_elements_at_0_K_eV": {"Si": -2.83, "Mg": -0.9}, "in_equilibrium_with": ["N₂ gas at 1000 K and 1 bar", "solid Ca₅Si₂N₆ from the Materials Project", "solid CaMg₃SiN₄ from the Materials Project"], "adds_to_formation_energy_eV": 1.36}, "unpaired_electrons": {"+2": 0, "0": 0, "-1": 1, "-2": 0}, "capture_of_a_carrier": {"charge_before": 0, "captures": "hole", "zero_phonon_line_eV": 2.33, "relaxation_energy_eV": 1.48, "mean_phonon_energy_meV": 44, "huang_rhys_factor": 33.5, "classical_barrier_to_nonradiative_capture_eV": 0.12, "emission_peak_if_radiative_eV": 0.85, "emission_width_at_300_K_eV": 0.72}}, "structure": {"origin_choice": 2, "cell": {"a": 7.559, "b": 9.624, "c": 19.273}, "sites": [["Ca", "16g", 0.125, 0.125, 0.2876], ["Ca", "16g", 0.125, 0.125, 0.4729], ["Mg", "8a", 0.125, 0.125, 0.125], ["Si", "16e", 0.4682, 0.125, 0.125], ["N", "16f", 0.125, 0.4852, 0.125], ["N", "32h", 0.0884, 0.371, 0.4481]], "relaxed_in": "r²SCAN", "starting_structure": "a guess, made by putting other elements into another crystal's structure, and relaxing or resizing it with learned potentials"}, "ground_state": {"method": "r²SCAN", "program": "our DFT code", "energy_above_hull_meV_per_atom": 0, "magnetic_order": "none"}, "notes_on_the_results": {"notes": ["Aligned by the mean electrostatic potential, HSE06's valence-band top lies 0.52 eV below r²SCAN's, and its conduction-band bottom 0.07 eV above r²SCAN's, whose gap is 3.05 eV with the supercell's settings. Unless it is said below, a deep level stays put while those edges move, so its depth changes by that edge's shift.", "The level (+2/0) takes more than one electron at once, but there the charge +1 lies 0.05 eV higher, so near that a negative U isn't shown.", "At a charge of +2, it has 4 N at 1.84 Å and 2 Si at 2.52 Å, where Mg had 4 N at 2.14 Å and 2 Si at 2.59 Å. At a charge of 0, it has 2 N at 1.77 Å and 2 Si at 2.67 to 2.70 Å, where Mg had 4 N at 2.14 Å and 2 Si at 2.59 Å (of which 2 N are now 2.71 to 2.75 Å away), and lies 0.5 Å off the site. At a charge of −1, with one unpaired electron and 31% of the atoms' spin on one Si, it has 2 N at 1.84 Å and 2 Si at 2.68 Å, where Mg had 4 N at 2.14 Å and 2 Si at 2.59 Å (of which 2 N are now 2.78 Å away). At a charge of −2, it has 2 N at 1.95 Å and 2 Si at 2.68 Å, where Mg had 4 N at 2.14 Å and 2 Si at 2.59 Å (of which 2 N are now 2.76 Å away).", "At a charge of 0 the defect can capture a hole from the valence-band top, which frees 2.33 eV. The atoms then move, by 5.2 amu^½ Å in mass-weighted distance, and give 1.48 eV to phonons, so the emission peaks at 0.85 eV. Of that relaxation, 0.32 eV is the correction for the cell's size, mostly for the ions' polarisation beyond it. The motion and its forces are only those within the cell. By the forces that set off that motion, the phonons' mean energy is 44 meV, and so the Huang–Rhys factor is 33. That makes the band 0.60 eV wide at half its height in the cold, and 0.72 eV at 300 K. The two states' parabolas cross 0.12 eV up, which is the classical barrier to capture without light. Any error in HSE06's gap passes into these energies. This capture is at the level (+1/0), 2.33 eV above the valence-band top and 1.31 eV below the conduction-band bottom. That isn't among the levels above, since the state at a charge of +1 misses being stable by 0.05 eV where it comes nearest. In that state, with one unpaired electron and 37% of the atoms' spin on one Si, it has 4 N at 1.87 to 2.01 Å and 2 Si at 2.54 Å, where Mg had 4 N at 2.14 Å and 2 Si at 2.59 Å. Stiff modes rule the phonons' mean energy, so the Huang–Rhys factor is a lower bound. The hole is taken from its band's edge, though by this method it first traps itself in this crystal, by perhaps 0.16 eV, which would lower the zero-phonon line by as much. In our tests in GaN, this method's emission peaks were 0.15 to 0.9 eV too low.", "N₂ is taken as no richer than at 1000 K and 1 bar, and all else is at 0 K. With the Fermi level less than 0.61 eV above the valence-band top its energy is below zero, so it would form until it had pushed the Fermi level back.", "Only the nearest neighbours are listed, so longer bonds may be left out. HSE06 often makes so wide a gap too narrow, by a few tenths of an eV or, in the widest, by over 2 eV, so levels may lie further from one edge or both than is given, and one just inside the true gap may be missed. The edges' error also passes into the formation energies of charged states, and of those with a shallow or localised carrier."], "on_the_method": {"known_error": "This sort of defect wasn't checked systematically, but donors' levels deeper than 0.1 eV were 0.4 eV from measured ones on average, and anion vacancies' 0.6 eV; formation energies were 0.5 eV off for Schottky and Frenkel pairs, nearly all in halides, and a like calculation of neutral oxygen vacancies was 0.8 eV off."}}, "run_times": {"this_property": ["Our DFT code, r²SCAN single point (26 atoms, 32 k-points): 11 s on 4 vCPUs (AMD EPYC).", "Our DFT code, HSE06 single point with band energies (26 atoms, 3×3×3 k-mesh, bands at 4 k-points): 97 s on 16 vCPUs (AMD EPYC).", "Our DFT code, r²SCAN single point with band energies (26 atoms, 63 k-points, bands at 4 k-points): 18 s on 4 vCPUs (AMD EPYC).", "Our DFT code, r²SCAN DFPT Γ-point phonons, permittivity and Born charges with their ground state (26 atoms, 32 k-points, further k-points of its own for the field's response): 43 s on 16 vCPUs (AMD EPYC).", "pydefect, finite-size charge corrections, 18 runs: 3 s each on 4 vCPUs (AMD EPYC), summing to 54 s.", "Its runs, timed or not, include those on the perfect crystal, and any on an element, but not those behind its hull of competing phases."]}}